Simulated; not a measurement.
{"formula": "LaAgO3", "space_group": "R-3c", "property": "band gap", "method": {"name": "HSE06, without phonons or spin–orbit coupling", "program": "dft", "known_error": "We have no test on such magnets, and in our tests on 44 magnetic insulators of 3d metals HSE06 missed the measured gap by 0.7 eV on average."}, "notes": ["HSE06's band edges were sought on its k-mesh, at points where the ground state's bands lie at or near their edges, and where its own levels pointed to a narrower gap. So a place that symmetry doesn't fix is usually taken from those bands, and is only rough.", "Coordinates of k are in the reciprocal axes of the conventional cell.", "The remaining notes are on the crystal's structure and ground state.", "Without a U, r²SCAN can turn an insulating oxide or halide with moments into a metal.", "r²SCAN can give a metal moments that are too large, or that the real one lacks, and can choose the wrong order."], "caution": "Some of these results are doubtful; see the notes after them.", "structure": {"cell": {"a": 5.878, "c": 13.51}, "sites": [["Ag", "6b", 0, 0, 0], ["La", "6a", 0, 0, 0.25], ["O", "18e", 0.4049, 0, 0.25]], "relaxed_in": "r²SCAN", "starting_structure": "a calculated one from the Materials Project"}, "values": {"band_gap_eV": 0.91, "gap_type": "indirect", "valence_top_at": "zone-boundary point k = (0.5, 0, 0.5)", "conduction_bottom_at": "near k = (0.01, 0.28, 0.82)", "least_direct_gap_eV": 1.1, "least_direct_gap_at": "zone-boundary point k = (0.5, 0, 0.5)", "sizes_of_the_largest_moments_within_atomic_spheres_μB": {"Ag": 0.54}}, "ground_state": {"method": "r²SCAN", "program": "dft", "energy_above_hull_meV_per_atom": 121, "band_gap_eV": 0.0, "magnetic_order": "antiferromagnetic", "kind_of_order_is_decided_in_this_method": false}, "notes_on_the_results": {"notes": ["HSE06's run for the gap ends with other moments than the ground state's: the moment on one Ag goes from 0.14 to 0.54 μB.", "The structure was relaxed as a metal's, since r²SCAN leaves it no gap.", "The remaining notes are on the crystal's structure and ground state.", "The crystal's relaxation began in space group R3c with 10 atoms in the primitive cell, and ended within 0.03 Å of the higher symmetry of space group R-3c.", "The crystal lies 121 meV per atom above another structure of this formula, one built by analogy with a form of LaAuO₃, in space group Pbcm.", "The magnetic order is undecided, since the lowest states are too close to rank with confidence."]}, "run_times": {"this_property": ["HSE06 single point with band energies, 4 runs (10 atoms, 5×5×5 k-mesh, spin-polarised): from 60 s (bands at 6 k-points) to 82 s (bands at 8 k-points) on 16 vCPUs (AMD EPYC), summing to 4.6 min.", "PBEsol+U single point (10 atoms, 3×3×3 k-mesh, spin-polarised): 7 s on 4 vCPUs (AMD EPYC).", "HSE06 single point (10 atoms, 5×5×5 k-mesh, spin-polarised): 49 s on 16 vCPUs (AMD EPYC).", "Together these used 87 vCPU-minutes."]}}